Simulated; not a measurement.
{"series": "Guests put into the same voids of amorphous Ni₅₅W₄₅, in which only the guest changes", "guest": "Nb", "host": "amorphous Ni₅₅W₄₅", "what": "One extra Nb atom, put in turn into each cell's roomiest void and the roomiest that lies 4.5 Å or more from that, and the lowest way that was found out of the place in which it comes to rest. That can be the site of a host atom, which it has pushed away. These are single hops, often uphill or with neighbours moving too, and not a path across the film.", "method": "Plane-wave PAW DFT in our DFT code, in neutral cells at the host's own lattice, with a Gaussian smearing of 0.1 eV and no vibrational terms. r²SCAN relaxed the atoms to about 0.025 eV/Å, and ran climbing-image elastic bands to 0.06, at the one k-point (¼, ¼, ¼) and without the program's default test that a top has only one unstable direction. Its energies are single points with a search for lower electronic states, on a shifted 2×2×2 mesh, with a smooth cutoff centred on 510 eV, and are extrapolated to no smearing. PBEsol and RPBE have the same structures, scaled to the host's volume in that functional, with no relaxation or search of their own, so a very low barrier can come out negative. They start from r²SCAN's state, or for a foreign guest from V to Ni afresh, with a moment on it.", "search": "The learned potential PET-MAD-S 1.6 let the guest fall, up to six times, to any lower state that it found within 2 Å or behind a barrier under 0.3 eV. It then pulled it in up to 16 directions until it rested in a well 2 Å or more away, and relaxed up to six of those paths. r²SCAN ran up to four of the lowest. From r²SCAN's start, another learned potential then made bands to up to 32 points around the guest, and r²SCAN ran up to three of the lowest. Where r²SCAN met a lower start, both searches proposed again from there, for up to six rounds in all. r²SCAN's lowest band from the last start that moves the guest 1.8 Å or more is given, with any that ends in a well preferred. In 1 of the voids a like guest's result pointed to a much lower path or site, so its path, or its whole structure with this guest in its place, was tried too, with more rounds from any lower start. ", "definitions": "The solution energy is the cell's with the guest, less the host's and that of an atom of the guest's element. Where the host relaxed to a lower state once the guest was taken out, that state is the reference (host_settled_by_eV). The barrier is the path's top over its start, and the top over the element is the sum of those two. Any settling of the glass along the path counts in its top and end. An element's reference is its crystal, relaxed in each functional: body-centred cubic Nb. A rate is (kT/h) exp(−barrier/kT), with that prefactor assumed, for a guest that is already at the start. It ignores the hop back, and so is no rate of diffusion. Neighbours lie within 0.45 Å of the sum of the two covalent radii. Charges and volumes are Bader's, and are null where the program warned of unstable basins at or beside the guest, and for Be, whose charges proved erratic. Moments are Hirshfeld's, and in a host that is otherwise no magnet a small one on the cell alone may be an artefact. atoms_near lists those within 3.6 Å of the guest, by their x, y and z from it in Å. band is at the one k-point, and gives each image's distance of the guest from its start in Å, and its energy in eV. Of the other bands, an unfinished one was usually stopped as too high, so its top is no saddle, and one to no well ends under 0.05 eV below its top. band's_warnings are the program's own codes. estimated_change_at_a_relaxed_volume_eV comes from the pressures and the bulk modulus, and isn't included in any value.", "lab_check": "This missed its check. In 16 scored cases in glasses of metals alone, the main method's mean barrier was on average 48% from the measured activation energy of diffusion (Hahn et al., 1987; Dörner and Mehrer, 1991; Sharma et al., 1994; Faupel et al., 2003; Rigoni et al., 2024), and too low in all, where our mark was 20%. So these single hops' barriers and rates shouldn't be taken for those of long-range diffusion. Changes between guests in one glass were off by a mean of 0.18 eV, or 65% of their measured size, and 8 of the 8 over 0.3 eV had the right sign. Ag's mean barrier in CuZr was 32% over a doubtful measurement that we had set aside beforehand. No solution energy was checked.", "known_errors": "Sites differ, so in nitrides and carbides a case's mean solution energy has a standard error of about 0.24 eV (34% of its typical size), and its mean barrier one of 0.23 eV (18%). In other hosts those are 0.16 eV (26%) and 0.18 eV (16%). A missed path leaves a barrier too high, and a missed site leaves a solution energy too high and usually its barrier too low. A settling of the glass that no run exposed counts as binding, and leaves a solution energy too low. The later rounds of the search lowered the first round's top by over 0.1 eV in 161 of 791 voids. In 5% of hops the motion across the top is chiefly the host's, so the barrier of the guest's own step may differ. In 15 cases, a search twice as hard from another seed moved 90 solution energies by a mean of 0.24 eV (31% of their mean size): 22 down and 14 up by over 0.1 eV, and at worst by 2.0. It moved 88 barriers by a mean of 0.29 eV (22% of their mean size): 22 down and 24 up by over 0.1 eV, and at worst by 2.5. It moved those 15 cases' mean barriers by a mean of 0.16 eV (12% of their mean size). Going from the one k-point to the mesh moved 1309 barriers of voids and vacancies by a mean of 0.05 eV (5% of their mean size), and a 3×3×3 mesh then moved 16 voids' barriers by a mean of 0.02 eV (1% of their mean size). VASP's r²SCAN, on the same structures, differed from 23 barriers by a mean of 0.005 eV (0.5% of their mean size). The test of a top's order left 13 voids' barriers unchanged, 12 of them in metallic glasses. Three more, in trial cells of nitrides, gave no comparison, as the repeat found a lower start. No larger cell was tried.", "the_host": {"cells": "3 periodic cells with no surface, chosen from four or five for a low energy and no strong Bragg peak, though so small a cell can be partly ordered or demixed. Learned potentials quenched them from the melt (NEP89, under 1 GPa, at about 2 and 30 K/ps; PET-MAD-S 1.6 at about 60 K/ps). The learned PET-MAD-S 1.6 annealed each briefly and kept whichever of 520 or more local disturbances, swaps of unlike atoms among them, lowered it, and r²SCAN relaxed it to about zero stress. Such a glass can still settle further, and a deposited film can be more porous, less pure or crystalline.", "atoms_in_a_cell": {"Ni": 55, "W": 45}, "in_r²SCAN_without_spin": {"density_g_cm3": 14.75, "one_cell's_rough_bulk_modulus_GPa": 280, "states_at_the_Fermi_level_per_eV_and_atom": 0.85, "mean_Bader_charges_e": {"Ni": -0.38, "W": 0.46}}}, "over_the_voids": {"solution_energy_eV": {"count": 6, "mean": {"r²SCAN": -0.24, "PBEsol": -0.23, "RPBE": -0.2}, "r²SCAN's_range": [-1.05, 1.18], "r²SCAN's_standard_error": 0.31, "methods'_agreement_beyond_0.05_eV": {"on_each_member's_sign": {"agree": 6, "disagree": 0}, "on_each_pair's_order": {"agree": 12, "disagree": 1, "too_close_to_tell": 2}}}, "barrier_eV": {"count": 6, "mean": {"r²SCAN": 2.93, "PBEsol": 2.95, "RPBE": 2.67}, "r²SCAN's_range": [1.52], "r²SCAN's_standard_error": 0.4, "methods'_agreement_beyond_0.05_eV": {"on_each_member's_sign": {"agree": 6, "disagree": 0}, "on_each_pair's_order": {"agree": 15, "disagree": 0}}}, "top_over_the_element_eV": {"count": 6, "mean": {"r²SCAN": 2.69, "PBEsol": 2.72, "RPBE": 2.47}, "r²SCAN's_range": [1.93], "r²SCAN's_standard_error": 0.31, "methods'_agreement_beyond_0.05_eV": {"on_each_member's_sign": {"agree": 6, "disagree": 0}, "on_each_pair's_order": {"agree": 14, "disagree": 0, "too_close_to_tell": 1}}}}, "voids": [{"cell": 1, "took_the_site_of_a_host_atom": "Ni", "solution_energy_eV": {"r²SCAN": -1.05, "PBEsol": -1.11, "RPBE": -0.91}, "barrier_eV": {"r²SCAN": 3.01, "PBEsol": 3.03, "RPBE": 2.84}, "top_over_the_element_eV": {"r²SCAN": 1.96, "PBEsol": 1.92, "RPBE": 1.93}, "end_over_start_eV": {"r²SCAN": 0.64, "PBEsol": 0.68, "RPBE": 0.58}, "log10_of_the_hop's_rate_per_s": {"100 °C": {"r²SCAN": -27.7, "PBEsol": -28.0, "RPBE": -25.4, "spread": 2.6}, "400 °C": {"r²SCAN": -9.4, "PBEsol": -9.5, "RPBE": -8.1, "spread": 1.4}}, "in_r²SCAN": {"start's_distance_from_the_void_Å": 1.9, "at_the_start": {"neighbours": {"Ni": {"count": 7, "shortest_Å": 2.62, "mean_Å": 2.79}, "W": {"count": 9, "shortest_Å": 2.66, "mean_Å": 3.08}}, "charge_e": 1.01, "volume_Å³": 13.5, "moment_μB": 0.0, "atoms_near": "Ni 2.04 -0.59 -1.54; W 0.18 0.14 2.65; W -2.57 -0.67 -0.45; Ni 0.02 2.33 1.35; W 2.34 1.31 0.36; W -0.33 -1.06 -2.48; Ni -1.96 1.76 -0.95; Ni -1.71 -1.33 1.79; Ni 0.58 -2.16 1.73; Ni -1.00 -2.64 -0.26; Ni 0.30 2.77 -0.88; W -2.28 1.42 1.58; W 1.43 -2.84 -0.48; W 1.77 1.59 -2.42; W -0.70 1.58 -3.10"}, "host_atoms_displaced_over_1_Å_at_the_start": {"Ni": 3}, "rise_in_the_cell's_pressure_on_insertion_GPa": 3.15, "estimated_change_at_a_relaxed_volume_eV": {"solution_energy": -0.15, "barrier": -0.1}, "at_the_top": {"neighbours": {"Ni": {"count": 8, "shortest_Å": 2.3, "mean_Å": 2.66}, "W": {"count": 6, "shortest_Å": 2.81, "mean_Å": 3.0}}, "charge_e": 1.1, "volume_Å³": 12.8, "moment_μB": 0.0, "atoms_near": "Ni 1.11 1.00 -1.75; Ni -0.45 -1.15 1.99; Ni -2.16 -1.30 -0.24; Ni -1.03 2.26 -0.60; Ni 1.85 -1.54 1.01; Ni 2.61 0.33 -0.15; W -0.22 -2.78 -0.35; W -0.90 1.37 2.33; W -1.55 0.26 -2.39; W 1.28 2.58 0.47; Ni 0.74 -1.20 -2.61; W 1.87 0.74 2.33; Ni -2.74 -0.23 1.84; W -3.35 0.85 -0.31; Ni 2.75 -1.82 -1.16"}, "moving_most_across_the_top": "W, 5.4 Å from the guest", "at_the_end": {"neighbours": {"Ni": {"count": 9, "shortest_Å": 2.45, "mean_Å": 2.58}, "W": {"count": 6, "shortest_Å": 2.9, "mean_Å": 3.28}}, "charge_e": 1.26, "volume_Å³": 12.8, "moment_μB": 0.0}, "jump_Å": 3.08, "neighbours_left_behind": 10, "other_atoms_that_moved_over_1_Å": ["W 2.8", "Ni 2.7", "W 2.5"], "band": [[0.0, 0.0], [0.2, 0.38], [0.5, 1.86], [0.8, 2.34], [1.1, 2.7], [1.5, 2.96], [1.7, 3.21], [1.9, 2.7], [2.2, 1.82], [2.9, 0.94], [3.1, 0.75]], "other_bands'_tops_eV": ["3.21", "4.40 (unfinished)", "6.04 (unfinished)"], "moved_with_spin": false, "rise_in_the_cell's_pressure_from_start_to_top_GPa": 0.98}}, {"cell": 1, "took_the_site_of_a_host_atom": "W", "doubts": ["Some of these results are doubtful; see the notes after them."], "solution_energy_eV": {"r²SCAN": -0.22, "PBEsol": -0.23, "RPBE": -0.17}, "barrier_eV": {"r²SCAN": 2.74, "PBEsol": 2.77, "RPBE": 2.44}, "top_over_the_element_eV": {"r²SCAN": 2.52, "PBEsol": 2.54, "RPBE": 2.27}, "end_over_start_eV": {"r²SCAN": 1.07, "PBEsol": 0.99, "RPBE": 1.02}, "log10_of_the_hop's_rate_per_s": {"100 °C": {"r²SCAN": -24.2, "PBEsol": -24.5, "RPBE": -20.1, "spread": 4.4}, "400 °C": {"r²SCAN": -7.4, "PBEsol": -7.6, "RPBE": -5.1, "spread": 2.5}}, "in_r²SCAN": {"start's_distance_from_the_void_Å": 2.5, "at_the_start": {"neighbours": {"Ni": {"count": 6, "shortest_Å": 2.42, "mean_Å": 2.67}, "W": {"count": 10, "shortest_Å": 2.68, "mean_Å": 3.14}}, "charge_e": 1.1, "volume_Å³": 13.3, "moment_μB": 0.0, "atoms_near": "Ni -0.21 1.99 -1.36; Ni 2.16 0.72 -1.13; Ni 1.60 -1.84 -0.83; Ni -1.58 -0.94 1.94; W 1.07 -1.53 1.93; Ni -0.69 -2.00 -1.75; W -2.64 -0.75 -0.42; W -2.17 1.44 1.23; Ni -1.49 0.06 -2.64; W -0.85 -2.90 0.63; W 0.15 2.68 1.60; W 2.51 1.32 1.35; W 0.93 -0.13 -3.02; W 0.21 0.57 3.13"}, "host_atoms_displaced_over_1_Å_at_the_start": {"Ni": 3, "W": 1}, "rise_in_the_cell's_pressure_on_insertion_GPa": 3.62, "estimated_change_at_a_relaxed_volume_eV": {"solution_energy": -0.19, "barrier": -0.18}, "at_the_top": {"neighbours": {"Ni": {"count": 6, "shortest_Å": 2.42, "mean_Å": 2.57}, "W": {"count": 9, "shortest_Å": 2.74, "mean_Å": 3.22}}, "charge_e": 1.13, "volume_Å³": 13.6, "moment_μB": 0.0, "atoms_near": "Ni 0.02 2.11 -1.20; Ni -1.46 -0.78 1.89; Ni 1.73 -1.74 -0.64; Ni 2.33 0.66 -0.86; Ni -0.57 -1.96 -1.58; W 1.22 -1.35 2.05; Ni -1.25 0.16 -2.46; W -1.95 1.58 1.32; W -0.70 -2.83 0.80; W 1.12 -0.06 -2.88; W 0.48 2.80 1.57; W 0.35 0.74 3.21; W 2.74 1.35 1.61; W -2.49 2.17 -1.30"}, "moving_most_across_the_top": "W, 3.7 Å from the guest", "at_the_end": {"neighbours": {"Ni": {"count": 8, "shortest_Å": 2.53, "mean_Å": 2.74}, "W": {"count": 7, "shortest_Å": 2.68, "mean_Å": 2.9}}, "charge_e": 1.07, "volume_Å³": 12.9, "moment_μB": 0.0}, "jump_Å": 2.54, "neighbours_left_behind": 7, "other_atoms_that_moved_over_1_Å": ["Ni 2.8", "W 2.6", "W 1.9", "Ni 1.8", "Ni 1.1", "Ni 1.0"], "band": [[0.0, 0.0], [0.1, 1.08], [0.3, 2.87], [0.3, 2.51], [0.3, 1.13], [0.1, 0.34], [0.5, 1.28], [1.4, 2.58], [2.4, 2.13], [2.5, 1.9], [2.5, 1.07]], "band's_warnings": ["neb_end_point"], "other_bands'_tops_eV": ["3.20 (unfinished)", "3.26 (unfinished)"], "moved_with_spin": false, "rise_in_the_cell's_pressure_from_start_to_top_GPa": 1.43}, "notes_on_the_results": {"doubts": ["The motion across the top is chiefly that of other atoms, so the barrier of the hopping atom's own step may differ."]}}, {"cell": 2, "took_the_site_of_a_host_atom": "Ni", "solution_energy_eV": {"r²SCAN": -0.75, "PBEsol": -0.81, "RPBE": -0.7}, "barrier_eV": {"r²SCAN": 3.77, "PBEsol": 3.89, "RPBE": 3.5}, "top_over_the_element_eV": {"r²SCAN": 3.02, "PBEsol": 3.08, "RPBE": 2.79}, "end_over_start_eV": {"r²SCAN": 3.5, "PBEsol": 3.67, "RPBE": 3.3}, "log10_of_the_hop's_rate_per_s": {"100 °C": {"r²SCAN": -38.0, "PBEsol": -39.6, "RPBE": -34.4, "spread": 5.2}, "400 °C": {"r²SCAN": -15.0, "PBEsol": -16.0, "RPBE": -13.0, "spread": 3.0}}, "in_r²SCAN": {"start's_distance_from_the_void_Å": 1.3, "at_the_start": {"neighbours": {"Ni": {"count": 6, "shortest_Å": 2.42, "mean_Å": 2.67}, "W": {"count": 9, "shortest_Å": 2.67, "mean_Å": 3.0}}, "charge_e": 1.01, "volume_Å³": 12.9, "moment_μB": 0.0, "atoms_near": "Ni -1.75 0.11 1.67; Ni -2.50 0.29 -0.69; Ni -1.76 -1.94 -0.14; Ni -0.86 1.81 -1.74; W 0.48 1.53 2.13; W 1.43 0.48 -2.24; W 2.45 -1.14 0.16; Ni 0.47 -2.58 0.78; W -1.10 -0.60 -2.52; Ni 2.66 1.35 0.23; W -1.65 2.51 0.53; W 0.45 -2.55 -1.68; W 0.97 2.98 -0.28; W 0.83 -1.12 2.83"}, "host_atoms_displaced_over_1_Å_at_the_start": {"Ni": 1}, "rise_in_the_cell's_pressure_on_insertion_GPa": 3.09, "estimated_change_at_a_relaxed_volume_eV": {"solution_energy": -0.14, "barrier": -0.21}, "at_the_top": {"neighbours": {"Ni": {"count": 5, "shortest_Å": 2.44, "mean_Å": 2.78}, "W": {"count": 8, "shortest_Å": 2.54, "mean_Å": 2.86}}, "charge_e": 0.84, "volume_Å³": 13.4, "moment_μB": 0.0, "atoms_near": "Ni -2.00 1.17 -0.75; W 0.23 2.22 1.20; W 0.53 -2.20 1.19; Ni 2.09 0.58 1.46; Ni 0.05 2.21 -1.42; W 1.10 -1.76 -1.75; W -1.61 -1.85 -1.27; W 2.60 0.58 -1.05; W -0.19 0.18 3.04; Ni 2.68 -1.43 0.43; Ni -3.00 -0.83 0.44; W -1.00 0.16 -2.99; W -2.33 1.39 1.72; Ni 1.27 0.76 -3.11"}, "moving_most_across_the_top": "W, 2.6 Å from the guest", "at_the_end": {"neighbours": {"Ni": {"count": 5, "shortest_Å": 2.43, "mean_Å": 2.63}, "W": {"count": 8, "shortest_Å": 2.57, "mean_Å": 2.93}}, "charge_e": 0.88, "volume_Å³": 12.9, "moment_μB": 0.0}, "jump_Å": 2.36, "neighbours_left_behind": 7, "other_atoms_that_moved_over_1_Å": ["W 2.0", "W 1.4", "Ni 1.4"], "band": [[0.0, 0.0], [0.1, 0.07], [0.1, 0.34], [0.3, 0.78], [0.6, 1.23], [1.0, 2.09], [1.4, 2.9], [1.6, 3.5], [1.9, 3.7], [2.1, 3.54], [2.4, 3.38]], "other_bands'_tops_eV": ["4.96 (unfinished)", "5.59 (unfinished)"], "moved_with_spin": false, "rise_in_the_cell's_pressure_from_start_to_top_GPa": 1.77}}, {"cell": 2, "took_the_site_of_a_host_atom": "W", "barrier_eV": {"PBEsol": 4.24, "RPBE": 3.77}, "end_over_start_eV": {"PBEsol": 3.91, "RPBE": 3.4}, "log10_of_the_hop's_rate_per_s": {"100 °C": {"r²SCAN": -44.5, "PBEsol": -44.4, "RPBE": -38.0, "spread": 6.5}, "400 °C": {"r²SCAN": -18.6, "PBEsol": -18.6, "RPBE": -15.1, "spread": 3.5}}, "in_r²SCAN": {"start's_distance_from_the_void_Å": 2.1, "at_the_start": {"neighbours": {"Ni": {"count": 10, "shortest_Å": 2.47, "mean_Å": 2.71}, "W": {"count": 5, "shortest_Å": 2.76, "mean_Å": 3.18}}, "charge_e": 1.2, "volume_Å³": 13.2, "moment_μB": 0.0, "atoms_near": "Ni -0.18 0.51 -2.41; Ni 2.07 0.04 1.44; Ni -0.98 -0.99 2.12; Ni -0.13 2.39 -0.90; Ni -2.51 -0.45 0.33; Ni -1.08 -2.49 0.13; Ni 1.34 -2.27 0.73; W 0.53 -2.04 -1.78; W 0.77 2.29 1.42; Ni 2.35 1.50 -0.55; Ni 2.70 -0.99 -0.96; Ni -2.07 -0.94 -2.10; W -2.03 2.51 0.81; W -2.51 1.46 -1.64; Ni -1.21 1.50 2.94"}, "host_atoms_displaced_over_1_Å_at_the_start": {"Ni": 2, "W": 2}, "rise_in_the_cell's_pressure_on_insertion_GPa": 3.46, "estimated_change_at_a_relaxed_volume_eV": {"solution_energy": -0.18, "barrier": -0.28}, "at_the_top": {"neighbours": {"Ni": {"count": 6, "shortest_Å": 2.28, "mean_Å": 2.69}, "W": {"count": 6, "shortest_Å": 2.48, "mean_Å": 3.02}}, "charge_e": 1.07, "volume_Å³": 14.4, "moment_μB": 0.0, "atoms_near": "Ni -0.31 -2.20 0.49; Ni -2.21 0.62 0.81; W 1.71 1.77 -0.32; Ni -1.93 -1.19 -1.16; Ni 2.69 -0.58 -0.19; Ni 0.29 1.82 -2.29; W 2.00 0.54 2.14; W -1.47 2.56 -0.56; W -0.11 -0.77 2.95; Ni 0.31 2.80 1.44; W 1.89 -2.06 1.57; W -2.51 -1.63 1.63; Ni -0.45 -3.05 -1.65; Ni 1.92 -2.78 -0.97"}, "moving_most_across_the_top": "the guest", "at_the_end": {"neighbours": {"Ni": {"count": 6, "shortest_Å": 2.38, "mean_Å": 2.77}, "W": {"count": 8, "shortest_Å": 2.57, "mean_Å": 2.95}}, "charge_e": 0.93, "volume_Å³": 13.7, "moment_μB": 0.0}, "jump_Å": 2.92, "neighbours_left_behind": 9, "other_atoms_that_moved_over_1_Å": ["Ni 2.3"], "band": [[0.0, 0.0], [0.1, 0.08], [0.1, 0.25], [0.3, 1.25], [1.0, 3.21], [1.8, 4.12], [2.9, 3.75]], "other_bands'_tops_eV": ["4.70 (unfinished)", "4.77 (unfinished)", "4.93 (unfinished)"], "moved_with_spin": false, "rise_in_the_cell's_pressure_from_start_to_top_GPa": 2.14}}, {"cell": 3, "took_the_site_of_a_host_atom": "Ni", "solution_energy_eV": {"r²SCAN": 1.18, "PBEsol": 1.23, "RPBE": 1.08}, "barrier_eV": {"r²SCAN": 1.52, "PBEsol": 1.59, "RPBE": 1.53}, "top_over_the_element_eV": {"r²SCAN": 2.7, "PBEsol": 2.82, "RPBE": 2.61}, "end_over_start_eV": {"r²SCAN": -0.4, "PBEsol": -0.34, "RPBE": -0.27}, "log10_of_the_hop's_rate_per_s": {"100 °C": {"r²SCAN": -7.6, "PBEsol": -8.6, "RPBE": -7.8, "spread": 1.0}, "400 °C": {"r²SCAN": 1.8, "PBEsol": 1.2, "RPBE": 1.7, "spread": 0.6}}, "in_r²SCAN": {"start's_distance_from_the_void_Å": 2.0, "at_the_start": {"neighbours": {"Ni": {"count": 7, "shortest_Å": 2.53, "mean_Å": 2.88}, "W": {"count": 7, "shortest_Å": 2.68, "mean_Å": 2.79}}, "charge_e": 0.81, "volume_Å³": 13.6, "moment_μB": 0.0, "atoms_near": "Ni 1.38 0.00 2.12; Ni 0.82 0.06 -2.51; Ni -1.08 -0.76 2.33; W 0.70 -2.42 -0.91; W -1.79 -2.01 0.12; W -2.06 0.90 -1.49; W 0.06 2.74 -0.36; W 2.52 1.01 -0.62; W -0.46 1.75 2.15; Ni 2.46 -1.35 0.41; Ni -1.07 -1.38 -2.42; W 0.36 -2.56 1.75; Ni -2.46 1.92 0.72; Ni 2.03 2.16 1.45; Ni 2.69 -1.39 -1.91"}, "host_atoms_displaced_over_1_Å_at_the_start": {"Ni": 1, "W": 1}, "rise_in_the_cell's_pressure_on_insertion_GPa": 4.16, "estimated_change_at_a_relaxed_volume_eV": {"solution_energy": -0.25, "barrier": -0.11}, "at_the_top": {"neighbours": {"Ni": {"count": 7, "shortest_Å": 2.5, "mean_Å": 2.68}, "W": {"count": 8, "shortest_Å": 2.7, "mean_Å": 3.06}}, "charge_e": 1.08, "volume_Å³": 13.2, "moment_μB": 0.0, "atoms_near": "Ni 2.04 -1.21 -0.79; Ni -2.50 0.33 0.06; Ni 0.03 0.32 2.54; Ni -1.79 -0.81 1.81; W 1.78 1.32 -1.54; Ni 1.58 -1.57 1.54; Ni 1.27 2.34 0.62; W -1.29 2.10 1.27; W -0.04 -2.02 -1.91; W -0.61 -2.68 0.79; Ni -0.15 0.48 -3.07; W -0.67 2.75 -1.31; W -2.48 -1.81 -0.89; W 3.28 0.40 0.85"}, "moving_most_across_the_top": "Ni, 2.6 Å from the guest", "at_the_end": {"neighbours": {"Ni": {"count": 6, "shortest_Å": 2.43, "mean_Å": 2.55}, "W": {"count": 9, "shortest_Å": 2.62, "mean_Å": 3.11}}, "charge_e": 0.98, "volume_Å³": 12.7, "moment_μB": 0.0}, "jump_Å": 2.33, "neighbours_left_behind": 5, "other_atoms_that_moved_over_1_Å": ["Ni 2.7", "Ni 2.6", "Ni 2.2"], "band": [[0.0, 0.0], [0.1, 0.24], [0.3, 0.53], [0.2, 0.84], [0.6, 1.07], [1.0, 1.16], [1.2, 1.54], [1.5, 1.23], [1.9, 0.64], [2.1, -0.03], [2.3, -0.35]], "other_bands'_tops_eV": ["1.71", "2.15", "2.25 (unfinished)", "3.97 (unfinished)"], "moved_with_spin": false, "rise_in_the_cell's_pressure_from_start_to_top_GPa": 0.81}}, {"cell": 3, "took_the_site_of_a_host_atom": "Ni", "solution_energy_eV": {"r²SCAN": -0.35, "PBEsol": -0.25, "RPBE": -0.22}, "barrier_eV": {"r²SCAN": 2.28, "PBEsol": 2.2, "RPBE": 1.93}, "top_over_the_element_eV": {"r²SCAN": 1.93, "PBEsol": 1.95, "RPBE": 1.71}, "end_over_start_eV": {"r²SCAN": 1.26, "PBEsol": 1.25, "RPBE": 1.0}, "log10_of_the_hop's_rate_per_s": {"100 °C": {"r²SCAN": -17.9, "PBEsol": -16.8, "RPBE": -13.1, "spread": 4.8}, "400 °C": {"r²SCAN": -3.9, "PBEsol": -3.3, "RPBE": -1.3, "spread": 2.6}}, "in_r²SCAN": {"start's_distance_from_the_void_Å": 1.5, "at_the_start": {"neighbours": {"Ni": {"count": 9, "shortest_Å": 2.48, "mean_Å": 2.71}, "W": {"count": 6, "shortest_Å": 2.84, "mean_Å": 2.96}}, "charge_e": 1.15, "volume_Å³": 12.9, "moment_μB": 0.0, "atoms_near": "Ni -1.76 1.60 -0.70; Ni 0.57 1.91 -1.66; Ni 0.09 -1.86 -1.86; Ni 0.12 0.52 2.58; Ni -1.10 0.07 -2.45; Ni 2.20 0.43 1.49; W -2.30 -1.53 -0.66; W 0.53 2.69 0.74; Ni 1.46 0.04 -2.47; Ni 0.02 -2.87 0.29; Ni -1.87 1.40 1.69; W 1.01 -1.73 2.09; W 2.43 -1.49 -0.60; W -1.85 -1.23 2.04; W 2.99 1.09 -0.72"}, "host_atoms_displaced_over_1_Å_at_the_start": {"Ni": 2}, "rise_in_the_cell's_pressure_on_insertion_GPa": 3.69, "estimated_change_at_a_relaxed_volume_eV": {"solution_energy": -0.2, "barrier": -0.08}, "at_the_top": {"neighbours": {"Ni": {"count": 7, "shortest_Å": 2.29, "mean_Å": 2.68}, "W": {"count": 7, "shortest_Å": 2.52, "mean_Å": 3.05}}, "charge_e": 0.83, "volume_Å³": 13.2, "moment_μB": 0.0, "atoms_near": "Ni 1.74 1.29 -0.75; W -1.69 -1.26 -1.38; W -1.12 -0.50 2.22; Ni -0.49 2.38 -0.88; Ni 1.21 -1.09 -2.09; W 1.97 -0.94 1.53; Ni -0.93 2.12 1.49; Ni 1.15 1.29 2.19; W -2.59 1.09 0.06; Ni 0.04 0.86 -2.70; Ni 1.23 -2.61 -0.06; W -1.16 -3.23 0.26; Ni 0.15 -2.65 2.29"}, "moving_most_across_the_top": "Ni, 2.3 Å from the guest", "at_the_end": {"neighbours": {"Ni": {"count": 8, "shortest_Å": 2.51, "mean_Å": 2.85}, "W": {"count": 8, "shortest_Å": 2.57, "mean_Å": 2.96}}, "charge_e": 0.99, "volume_Å³": 13.2, "moment_μB": 0.0}, "jump_Å": 2.7, "neighbours_left_behind": 7, "other_atoms_that_moved_over_1_Å": ["Ni 2.6", "W 2.3", "Ni 2.1", "Ni 2.0", "W 1.1", "Ni 1.1", "Ni 1.0"], "band": [[0.0, 0.0], [0.5, 0.78], [0.9, 1.81], [1.4, 2.44], [1.7, 2.21], [1.8, 2.13], [2.1, 1.94], [2.2, 1.99], [2.4, 1.83], [2.6, 1.47], [2.7, 1.28]], "other_bands'_tops_eV": ["3.03 (unfinished)", "4.16 (unfinished)"], "moved_with_spin": false, "rise_in_the_cell's_pressure_from_start_to_top_GPa": 0.66}}], "run_times": ["a search for paths on the learned potential PET-MAD-S 1.6 (101 atoms): 3,892 s on 16 vCPUs (AMD EPYC).", "r²SCAN relaxations and elastic bands in our DFT code, for a guest in a void, 15 runs (101 atoms): 26 to 140 s each on one H100.", "searches for saddles and their ends with a learned potential, and not DFT, 7 runs (101 atoms): 17 to 111 s each on one shared H100.", "a search for paths on the learned potential PET-MAD-S 1.6 (101 atoms): 1,256 s on 4 vCPUs (AMD EPYC).", "searches for lower electronic states, and single points in r²SCAN, PBEsol and RPBE, in our DFT code, 7 runs (100 to 101 atoms): 49 to 145 s each on one H100.", "r²SCAN relaxation of an element's crystal in our DFT code (1 atoms): 9 s on 8 vCPUs (AMD EPYC).", "PBEsol relaxation of an element's crystal in our DFT code (1 atoms): 7 s on 8 vCPUs (AMD EPYC).", "RPBE relaxation of an element's crystal in our DFT code (1 atoms): 6 s on 8 vCPUs (AMD EPYC).", "searches for lower electronic states, and single points in r²SCAN, PBEsol and RPBE, in our DFT code, 2 runs (100 atoms): 46 to 49 s each on one H200."]}